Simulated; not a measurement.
{"formula": "Sr3V2O6", "space_group": "P-1", "property": "orbital make-up of the electronic states", "method": {"name": "r²SCAN+U (U = 1 eV on V), with Löwdin's projections of the states", "program": "our DFT code", "known_error": "In our tests on eleven compounds of Cr to Ni, VASP's U, which acts on other orbitals than our DFT code's, gave the d states 1 to 9 points more of the valence edge, in one made the lowest empty state another band's, and moved the d states' centre up by up to 0.4 eV and the anion's p down by up to 0.6 in the five where those were compared, while another choice of orbitals often changes a share by 10 to 60% of itself."}, "notes": ["Our DFT code projects the states on free atoms' orbitals, made orthogonal by Löwdin's method, and our own script averages over energy, so counts and shares are approximate.", "A shell's centre is the mean energy of the middle 80% of its filled states, over all its element's atoms, and its marks are the means around their 10% and 90% points. Its count includes its share of the bonds, so a formally empty shell has one too.", "What a shell has below the lowest energy that is counted, as in the 2s bands of N, O and F, is left out, so its count can be short.", "Energies are from the valence-band top, and states are counted down to −12 eV. A shell may have gaps between its marks, so its centre is a mean and needn't be a level. Weight in a distant band can pull a mark far out, and the centre too.", "The U lowers the filled states of the shell that it acts on and raises the empty ones, so these figures depend on its size.", "The shares of the highest filled and the lowest empty state are means over any states that are degenerate with them. Those within 0.3 eV can differ, since a flatter band nearby can outweigh that state.", "The rest of the states lies in shells that aren't named, such as most elements' outer s, or in no orbital, as between the atoms. Most metals' empty p shells aren't projected on, so their neighbours' counts and shares take in part of that weight.", "The empty d shell of Sr is projected on for the shares, and not for the counts.", "The d shell of Sr is wide enough to take in part of the neighbours' states, so its weight in the filled states can be too high.", "The remaining notes are on the crystal's structure and ground state.", "In our tests on oxides, the gap in r²SCAN with a U missed measured ones by 0.5 eV on average, and was about as often too wide as too narrow.", "r²SCAN+U can choose the wrong magnetic order, or give one to a crystal that really has none.", "With a U, an order of the d orbitals can distort a crystal far more than it really does."], "caution": "The crystal's structure or ground state is in some doubt; see the notes after the results.", "values": {"filled_shells": {"V 3d": {"electrons_per_atom": 3.2, "centre_eV": -2.74, "lower_mark_eV": -5.5, "upper_mark_eV": -0.2}, "O 2p": {"electrons_per_atom": 5.2, "centre_eV": -4.03, "lower_mark_eV": -5.5, "upper_mark_eV": -2.7}}, "shares_within_0.3_eV_of_the_valence_band_top_percent": {"V 3d": 75, "O 2p": 20, "Sr 4d": 3, "the rest": 1}, "shares_within_0.3_eV_of_the_conduction_band_bottom_percent": {"V 3d": 77, "O 2p": 15, "Sr 4d": 6, "the rest": 2}, "shares_of_the_highest_filled_state_percent": {"V 3d": 69, "O 2p": 27, "Sr 4d": 2, "the rest": 2}, "shares_of_the_lowest_empty_state_percent": {"V 3d": 78, "O 2p": 12, "Sr 4d": 7, "the rest": 3}}, "structure": {"cell": {"a": 6.612, "b": 6.648, "c": 6.663, "alpha": 93.15, "beta": 93.22, "gamma": 93.22}, "sites": [["Sr", "2i", 0.117, 0.7449, 0.3833], ["Sr", "2i", 0.2485, 0.6149, 0.8854], ["Sr", "2i", 0.3819, 0.1181, 0.7536], ["V", "1a", 0, 0, 0], ["V", "1h", 0.5, 0.5, 0.5], ["V", "2i", 0.2519, 0.2447, 0.2533], ["O", "2i", 0.0227, 0.8972, 0.7106], ["O", "2i", 0.0973, 0.2864, 0.9686], ["O", "2i", 0.2128, 0.4044, 0.5339], ["O", "2i", 0.2886, 0.9688, 0.0971], ["O", "2i", 0.4005, 0.528, 0.2132], ["O", "2i", 0.4769, 0.7904, 0.6019]], "relaxed_in": "r²SCAN+U (U = 1 eV on V)", "starting_structure": "a guess, made by putting other elements into another crystal's structure, and relaxing or resizing it with learned potentials"}, "ground_state": {"method": "r²SCAN+U", "program": "our DFT code", "energy_above_hull_meV_per_atom": 0, "magnetic_order": "antiferromagnetic"}, "notes_on_the_results": {"notes": ["The remaining notes are on the crystal's structure and ground state.", "The crystal's structure is within 0.1 Å of space group C2/c.", "The crystal's relaxation began in space group R-3c with 22 atoms in the primitive cell, and didn't keep that symmetry.", "The lowest calculated mixture of competing phases rests on the fitted energy of V, with which that metal's compounds are usually off by 0.1 eV for each of its atoms, and seldom by over 0.3. Alloys and other metal-rich compounds of V are left out in r²SCAN+U, and one of them might lower the mixture.", "The electrons with a U may settle in several states, and this is the lowest that a search found in this cell."]}, "run_times": {"this_property": ["Our DFT code, r²SCAN+U single point with density of states, 2 runs (44 atoms, 36 k-points, 324-point k-mesh for the density of states, spin-polarised): 9.2 min each on 16 vCPUs (AMD EPYC).", "Of these, the runs added for the analysis of the shells (methods run: r²SCAN+U) used 2.5 vCPU-hours.", "Of these, the runs added for the analysis of the band edges (methods run: r²SCAN+U) used 2.5 vCPU-hours.", "A calculation may also rest on runs that weren't added for it."]}}